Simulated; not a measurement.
{"formula": "Y2Au4ZnGa3", "space_group": "P-4m2", "property": "relaxed structure and formation energy", "method": {"name": "r²SCAN", "program": "our DFT code", "known_error": "On alloys and other crystals with few anions or none in our tests, it missed measured formation enthalpies by 0.05 eV per atom and volumes by 1.5% on average. Its competing phases and elements may have used any of our builds. Put on one zero, their energies agreed within 0.13 meV per atom in nine of ten, but about one magnetic run in fifty ended in another state."}, "notes": ["A learned potential took the relaxation's first steps, and DFT finished it. No distortion of lower symmetry was looked for, except any that an order of spins or orbitals brings, so the crystal may be unstable against one.", "The values with spin–orbit coupling rest on a further run, with no atom moved. All the others leave it out. In our tests on six compounds, our DFT code and VASP differed by 0.01 eV per atom on average in the coupling's effect on the formation energy.", "The hull is built from a list of measured and predicted phases of these elements, in the same method. Most of those were relaxed by a learned potential and then loosely by DFT, which in a few left the potential's cell as it was.", "In our tests the cohesive energies of 22 transition metals missed by 0.4 eV per atom on average, and a compound carries its elements' errors in proportion.", "The states at the Fermi level are averaged over about 0.1 eV.", "A label such as Au1 counts that element's sites, in the structure's order.", "The formation energy is relative to hcp Y (ferromagnetic in r²SCAN, unlike the real metal; the moments lower that metal by about 40 meV per Y atom), fcc Au, hcp Zn and α-Ga.", "Our list of phases has no other structure of this formula, so none was compared."], "values": {"formation_energy_eV_per_atom": -0.647, "energy_above_hull_meV_per_atom": 15, "cohesive_energy_eV_per_atom": 3.84, "band_gap_eV": 0.0, "states_at_fermi_level_per_eV_per_atom": 0.45, "unenhanced_sommerfeld_coefficient_mJ_per_K2_per_mol_of_atoms": 1.06, "density_g_per_cm3": 10.56, "volume_Å3_per_atom": 19.51, "magnetic_order": "none", "formation_energy_with_spin_orbit_eV_per_atom": -0.673, "band_gap_with_spin_orbit_eV": 0.0, "states_at_fermi_level_with_spin_orbit_per_eV_per_atom": 0.43, "dimensions_of_bonding": 3, "is_polar": false, "nearest_neighbours_Å": {"Au–Ga": 2.45, "Au–Zn": 2.57, "Y–Au": 3.27}, "neighbours": {"Y": "8 Au (4 at 3.27 and 4 at 3.42 Å), 6 Ga (4 at 3.28 and 2 at 3.39 Å) and 2 Zn at 3.39 Å", "Au1 and Au2": "4 Ga at 2.58 Å, 4 Au at 3.04 Å and 4 Y at 3.42 Å [distorted cuboctahedron]", "Au3": "3 Ga (1 at 2.45 and 2 at 2.57 Å), 2 Zn at 2.57 Å and 4 Y at 3.27 Å", "Zn": "4 Au at 2.57 Å, 4 Ga at 3.04 Å and 4 Y at 3.39 Å [distorted cuboctahedron]", "Ga1": "4 Au at 2.57 Å, 4 Zn at 3.04 Å and 4 Y at 3.39 Å [distorted cuboctahedron]", "Ga2": "5 Au (1 at 2.45 and 4 at 2.58 Å) and 4 Y at 3.28 Å"}, "lowest_mixture_of_other_formulas": [{"formula": "YAu2Ga2", "space_group": "P4/nmm", "share_of_atoms": 0.583, "formation_energy_eV_per_atom": -0.667, "structure_is_from": "OQMD"}, {"formula": "YAu6Zn6", "space_group": "P6/mmm", "share_of_atoms": 0.217, "formation_energy_eV_per_atom": -0.409, "structure_is_from": "Alexandria"}, {"formula": "YAuGa", "space_group": "Imm2", "share_of_atoms": 0.2, "formation_energy_eV_per_atom": -0.921, "structure_is_by_analogy": true}], "energy_above_that_mixture_meV_per_atom": 15}, "structure": {"cell": {"a": 4.299, "c": 10.556}, "sites": [["Y", "2g", 0, 0.5, 0.2518], ["Au", "1a", 0, 0, 0], ["Au", "1b", 0.5, 0.5, 0], ["Au", "2g", 0, 0.5, 0.6336], ["Zn", "1c", 0.5, 0.5, 0.5], ["Ga", "1d", 0, 0, 0.5], ["Ga", "2g", 0, 0.5, 0.8653]], "relaxed_in": "r²SCAN", "before_relaxation": {"source": "a calculated one from the Alexandria database", "space_group": "P-4m2", "cell": {"a": 4.337, "c": 10.681}, "sites": [["Y", "2g", 0, 0.5, 0.2509], ["Au", "1a", 0, 0, 0], ["Au", "1b", 0.5, 0.5, 0], ["Au", "2g", 0, 0.5, 0.6349], ["Zn", "1c", 0.5, 0.5, 0.5], ["Ga", "1d", 0, 0, 0.5], ["Ga", "2g", 0, 0.5, 0.8658]]}}, "notes_on_the_results": {"notes": ["No lower state came from starting with parallel or opposed spins."]}, "run_times": {"relaxation_and_ground_state": ["The learned potential PET-MAD, first guess at the structure, which DFT may not use (10 atoms): 16 s on 4 vCPUs (AMD EPYC).", "Our DFT code, r²SCAN single point, 8 runs (10 atoms): from 12 s (192 k-points, light settings) to 33 s (192 k-points, spin-polarised, light settings) on 4 vCPUs (AMD EPYC), summing to 2.8 min.", "Our DFT code, r²SCAN single point, 4 runs (20 atoms, spin-polarised, light settings): from 20 s (98 k-points) to 31 s (96 k-points) on 16 vCPUs (AMD EPYC), summing to 1.7 min.", "Our DFT code, r²SCAN relaxation (10 atoms, 196 k-points, 5 steps): 26 s on 4 vCPUs (AMD EPYC).", "Our DFT code, r²SCAN single point with band energies (10 atoms, 256 k-points, bands at 115 k-points): 17 s on 16 vCPUs (AMD EPYC).", "Our DFT code, r²SCAN single point with density of states (10 atoms, 147 k-points, 1,176-point k-mesh for the density of states): 14 s on 16 vCPUs (AMD EPYC).", "Our DFT code, r²SCAN+SOC single point with density of states (10 atoms, 147 k-points, 1,176-point k-mesh for the density of states): 41 s on 16 vCPUs (AMD EPYC).", "Together these used 60 vCPU-minutes."]}}